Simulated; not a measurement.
{"formula": "BaSrCaMoO6", "space_group": "F-43m", "property": "Raman spectrum", "method": {"name": "harmonic modes at Γ, from force constants, Born charges and Raman tensors by perturbation theory in r²SCAN, with Placzek's formula for a powder's areas at 532 nm and 300 K, off resonance", "program": "The DFT code, with our own scripts for the modes, their symmetries and their areas", "known_error": "In our tests on 40 insulators, half of 110 measured Raman lines were met within 1.4%, and nine in ten within 7%; none of those crystals had an imaginary mode at Γ."}, "notes": ["Strongest means of largest area. Widths aren't calculated, and a narrow line may stand taller.", "A mode whose frequency is imaginary or zero has no Raman strength.", "Only a few kinds of bond are examined in naming a mode's motion, so it may also stretch others.", "Polar modes are given at their transverse frequencies, with only the Raman area that is scattered within about 15 cm⁻¹ of those. Their longitudinal and oblique waves scatter at other frequencies, and are left out of the lines, the total and the shares.", "A negative frequency is an imaginary one.", "Stability away from Γ wasn't calculated.", "The remaining notes are on the crystal's structure and ground state.", "The gap in r²SCAN is typically 20 to 30% too narrow, by our tests."], "caution": "Some of these results are doubtful; see the notes after them.", "structure": {"cell": {"a": 8.322}, "sites": [["Ba", "4a", 0, 0, 0], ["Sr", "4b", 0.5, 0.5, 0.5], ["Ca", "4c", 0.25, 0.25, 0.25], ["Mo", "4d", 0.75, 0.75, 0.75], ["O", "24g", 0.5201, 0.25, 0.25]], "relaxed_in": "r²SCAN", "starting_structure": "a calculated one from the Materials Project"}, "values": {"lines_allowed_by_symmetry": 8, "strongest_line_cm-1": null, "strongest_line_percent_of_area": null, "strongest_line_efficiency_1e-9_per_cm_per_sr": null, "total_efficiency_1e-9_per_cm_per_sr": null, "lines": [{"frequency_cm-1": -19, "symmetry": "T2", "area_percent_of_strongest": null, "kinetic_energy_and_motion": "Sr 66%, O 28%"}, {"frequency_cm-1": 104, "symmetry": "T2", "area_percent_of_strongest": null, "kinetic_energy_and_motion": "Ba 69%"}, {"frequency_cm-1": 247, "symmetry": "T2", "area_percent_of_strongest": null, "kinetic_energy_and_motion": "O 39%, Ca 38%, Mo 18%"}, {"frequency_cm-1": 343, "symmetry": "T2", "area_percent_of_strongest": null, "kinetic_energy_and_motion": "Ca 50%, Mo 44%"}, {"frequency_cm-1": 402, "symmetry": "T2", "area_percent_of_strongest": null, "kinetic_energy_and_motion": "O 99%; bends MoO₆ groups"}, {"frequency_cm-1": 577, "symmetry": "E", "area_percent_of_strongest": null, "kinetic_energy_and_motion": "O 100%; stretches Mo–O antisymmetrically"}, {"frequency_cm-1": 601, "symmetry": "T2", "area_percent_of_strongest": null, "kinetic_energy_and_motion": "O 94%; stretches Mo–O antisymmetrically"}, {"frequency_cm-1": 833, "symmetry": "A1", "area_percent_of_strongest": null, "kinetic_energy_and_motion": "O 100%; stretches Mo–O symmetrically"}], "optical_modes_by_where_symmetry_allows_them": {"Raman": "A1 + E", "Raman and infrared": "6T2", "neither Raman nor infrared": "2T1"}, "mean_electronic_permittivity": 4.37}, "ground_state": {"method": "r²SCAN", "program": "dft", "energy_above_hull_meV_per_atom": 37, "magnetic_order": "none"}, "notes_on_the_results": {"notes": ["By the unsettled areas, the line of largest area above 50 cm⁻¹, at 833 cm⁻¹ and of symmetry A1, has an efficiency of 338 × 10⁻⁹ per cm and steradian, and 51% of the area of all the transverse lines above 50 cm⁻¹. Together, they have 666 × 10⁻⁹ per cm and steradian.", "No strongest line or area counts as a value, since the structure is unstable as calculated.", "In the vibration at 833 cm⁻¹, with the largest move of an atom taken as 0.1 Å, the first-order changes of length include +0.10 Å for Mo–O (1.91 Å long) and −0.10 Å for Ca–O (2.25 Å long).", "With a least direct gap of only 2.54 eV in r²SCAN, the Raman strengths are rough, and in our test a gap of 1.2 eV gave ZnO the wrong strongest line. They grow fast as a gap narrows, so any error in the gap shows in them, and a laser of 2.33 eV that is near the real gap, or above it, gives other strengths, by resonance.", "An imaginary frequency means that in r²SCAN the crystal would distort along that vibration. Moving the atoms along the vibration at 153i cm⁻¹ would lower the space group to I-4, R3 or Cm, or further, depending on how its components are combined.", "An imaginary mode, T1 at 153i cm⁻¹, isn't Raman-active, and so isn't among the lines."]}, "run_times": {"this_property": ["r²SCAN DFPT Γ-point phonons, permittivity and Born charges with their ground state (10 atoms, 5×5×5 k-mesh, further k-points of its own for the field's response): 41 s on 4 vCPUs (Intel Xeon 6975P-C).", "r²SCAN DFPT Raman tensors and χ⁽²⁾ with their ground state (10 atoms, 4×4×4 k-mesh, further k-points of its own for the field's response): 25 s on 16 vCPUs (Intel Xeon).", "Together these used 9.4 vCPU-minutes."]}}